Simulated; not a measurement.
{"formula": "Ga7AlAs8", "space_group": "F-43m", "property": "a dopant's or impurity's charge states, levels and formation energy", "of": {"defect": "interstitial Pd"}, "series": ["Guests between the atoms in Ga7AlAs8 (F-43m)", "Pd between the atoms in different crystals"], "results": {"r²SCAN": {"method": {"name": "r²SCAN supercell at one k-point, searched from several starting structures in PBEsol, corrected for its size, and set against HSE06's band edges, with the energies of the states that are stable or nearly so from a larger supercell of 128 atoms at four k-points", "program": "VASP 6.6.1 for the supercells and the alignment of the band edges, and our DFT code for the host's permittivities, gap in HSE06 and competing phases, with our own scripts for the search, the relaxations and the size correction", "known_error": "As it's run here, against 10 measured levels of interstitials (all in Si or Ge), this method was 0.08 eV off on average, or 7% of the gap (18% at worst), where guessing mid-gap is 27% off. Any that it didn't find in the gap (2) count as at its edge. That passed our mark. As it's run here, against 33 measured levels of 4d and 5d metals on a site (21 in Si or Ge), this method was 0.18 eV off on average, or 14% of the gap (35% at worst), and mostly too high, where guessing mid-gap is 26% off. Any that it didn't find in the gap (5) count as at its edge. That passed our mark. The tests of the method as it's run here weren't blind: the calculation, and our rules for which values count, were refined after results on those cases had been seen, though nothing was fitted to them. Formation energies were checked only for 8 interstitial 3d metals in Si, and were 0.43 eV (16%) from measured ones on average, and mostly too low.", "formation_energies": "They are VASP's, all lowered by 0.04 eV, which is our DFT code's difference from it on single points at a charge of 0, each with its own elements. That is because VASP's PAW files here are lighter."}, "values": {"host_band_gap_in_HSE06_eV": 1.48, "stable_charges": [0], "further_charges_may_be_stable": true, "transition_levels": [], "formation_energy_with_fermi_level_at_valence_band_top_eV": {"+2": 2.06, "0": 1.95}, "formation_energy_with_fermi_level_in_mid_gap_eV": 1.95, "growth_for_these_energies": {"favours_the_defect": "most", "chemical_potentials_from_elements_at_0_K_eV": {"Pd": -0.75}, "in_equilibrium_with": ["solid PdAs₂ from the Materials Project", "solid AlAs from the Materials Project", "solid PdAl from the Materials Project"]}}, "bader_charges": {"method": "Bader's partition of r²SCAN's density in our DFT code, on VASP's structures and spins, in units of e. They are usually much smaller than formal charges.", "by_the_cell's_charge": {"0": {"guest": -0.48, "nearest_neighbours": [{"element": "Ga", "count": 2, "mean_charge": 0.75, "in_the_perfect_crystal": 0.77}, {"element": "Al", "count": 1, "mean_charge": 2.12, "in_the_perfect_crystal": 2.1}, {"element": "As", "count": 3, "mean_charge": -0.89, "in_the_perfect_crystal": -1.0}]}}}, "second_code": {"method": "Our DFT code repeated the stable states in r²SCAN as single points on VASP's structures and spins, with its own PAW files and its own energies of the elements. It then searched each for a lower electronic state, with the spin free and the atoms held. The structures, the band edges, any change in a larger supercell and any hydrogen-like estimate are taken from the first calculation, so those aren't checked.", "formation_energy_from_the_elements_in_mid_gap": {"VASP_eV": 1.24, "dft_eV": 1.2, "difference_as_percent": -3.3}, "search_by_charge": {"0": "It found no state more than 0.05 eV lower."}}}, "HSE06": {"method": {"name": "HSE06 supercell at one k-point, with the atoms relaxed from where r²SCAN left them after a search in PBEsol, and corrected for its size, with r²SCAN's changes of energy in a larger supercell of 128 atoms at four k-points", "program": "Our DFT code, after the semilocal runs in VASP 6.6.1, with our own scripts for the search, the relaxations and the size correction", "known_error": "As it's run here, against 9 measured levels of interstitials (all in Si or Ge), this method was 0.13 eV off on average, or 12% of the gap (28% at worst), where guessing mid-gap is 26% off. Any that it didn't find in the gap (2) count as at its edge. That missed our pass mark, since it lacked over a fifth of the levels. It gave no value for 1 more. As it's run here, against 33 measured levels of 4d and 5d metals on a site (21 in Si or Ge), this method was 0.12 eV off on average, or 10% of the gap (32% at worst), and mostly too high, where guessing mid-gap is 26% off. Any that it didn't find in the gap (6) count as at its edge. That passed our mark. The tests of the method as it's run here weren't blind: the calculation, and our rules for which values count, were refined after results on those cases had been seen, though nothing was fitted to them."}, "values": {"host_band_gap_eV": 1.48, "stable_charges": null, "transition_levels": [{"charges": "+2/0", "above_valence_band_eV": null, "below_conduction_band_eV": null}]}}, "DD-RSH-CAM": {"method": {"name": "DD-RSH-CAM supercell at one k-point, with the atoms relaxed from where r²SCAN left them after a search in PBEsol, and corrected for its size, with r²SCAN's changes of energy in a larger supercell of 128 atoms at four k-points", "program": "Our DFT code, after the semilocal runs in VASP 6.6.1, with our own scripts for the search, the relaxations and the size correction", "known_error": "As it's run here, against 9 measured levels of interstitials (all in Si or Ge), this method was 0.23 eV off on average, or 20% of the gap (54% at worst), and mostly too high, where guessing mid-gap is 26% off. Any that it didn't find in the gap (2) count as at its edge. That missed our pass mark, since it lacked over a fifth of the levels. It gave no value for 1 more. As it's run here, against 31 measured levels of 4d and 5d metals on a site (21 in Si or Ge), this method was 0.17 eV off on average, or 13% of the gap (32% at worst), and mostly too high, where guessing mid-gap is 25% off. Any that it didn't find in the gap (6) count as at its edge. That passed our mark. It gave no value for 2 more. The tests of the method as it's run here weren't blind: the calculation, and our rules for which values count, were refined after results on those cases had been seen, though nothing was fitted to them."}, "values": {"host_band_gap_eV": 1.71, "stable_charges": null, "transition_levels": [{"charges": "+2/0", "above_valence_band_eV": null, "below_conduction_band_eV": null}]}}}, "formation_energy_from_the_elements_in_mid_gap": {"about": "The guest comes from its element at 0 K, and any atom that it replaces returns to its own, so no compound limits their chemical potentials. The Fermi level is in the middle of HSE06's gap, and each method has its own lowest charge there. The elements have r²SCAN's structures and magnetic orders in each method, but for weak moments and moves worth under 0.05 eV, and any change that r²SCAN found in a larger supercell is added in each. Unless it's noted otherwise, the r²SCAN and rev-vdW-DF2 values are VASP's, shifted by our DFT code's difference from it on single points in r²SCAN. The HSE06 value comes from the same code and supercells as its levels, with no dispersion forces. The rev-vdW-DF2 value comes from single points in VASP on r²SCAN's structures and spins, at each charge within 0.5 eV of the lowest in r²SCAN. HSE06's and rev-vdW-DF2's formation energies haven't been checked against measurements. HSE06's value rests on elemental Pd, and a hybrid is poorly suited to a metal with partly filled d bands.", "r²SCAN": {"program": "VASP, shifted towards our DFT code", "charge": 0, "energy_eV": 1.2}, "HSE06": {"program": "our DFT code", "charge": 0, "energy_eV": 0.82, "by_charge_with_fermi_level_at_valence_band_top_eV": {"0": 0.82}}, "rev-vdW-DF2": {"program": "VASP, shifted towards our DFT code", "charge": 0, "energy_eV": 1.23}, "agreement": {"on_the_sign": "they agree", "spread_eV": 0.41, "spread_as_percent_of_the_mean_size": 38}}, "explaining_quantities": {"about": "These are for the first supercell, and the charges that came out stable, except those whose energy is only an estimate. Each functional relaxes from the last one's structure, and stops once it's predicted to gain under 8 meV more (16 in r²SCAN, after its first step), so distances may be a few hundredths of an Å off its own minimum, or still the last one's. One k-point can split bonds that should be equal, by as much as 6% for a soft centre in a narrow gap, and so a splitting of that size doesn't show a real distortion. A guest's move off its site may be false too. Orbitals are Kohn–Sham ones at the supercell's one k-point, which misses the band edges, and count from that functional's own valence-band top with no correction for the cell's charge, so they aren't transition levels. The nearest atoms needn't all be bonded.", "host_band_edges_on_r²SCAN's_structure_with_the_mean_potentials_aligned": {"r²SCAN": {"valence_band_top_eV": 0.0, "conduction_band_bottom_eV": 1.06}, "HSE06": {"valence_band_top_eV": -0.17, "conduction_band_bottom_eV": 1.31}}, "host_static_permittivity_in_r²SCAN_principal_values": [13.1, 13.1, 13.1], "r²SCAN": {"moments_and_shares": "within VASP's atomic spheres", "by_charge": {"0": {"nearest_atoms_Å": {"Ga": [2.44, 2.48], "Al": [2.46], "As": [2.52, 2.52, 2.52]}, "largest_move_of_a_host_atom_Å": 0.17, "the_cell's_moment_μB": 0, "highest_filled_orbital": {"eV": 0.01, "percent_on_the_guest": 16}, "lowest_empty_orbital": {"eV": 1.57, "percent_on_the_guest": 2}}}}, "HSE06": {"moments_and_shares": "Hirshfeld's and Voronoi's, in our DFT code", "by_charge": {"+2": {"is_settled": false, "nearest_atoms_Å": {"As": [2.46, 2.47, 2.48], "Ga": [2.51, 2.59], "Al": [2.57]}, "largest_move_of_a_host_atom_Å": 0.21, "the_cell's_moment_μB": 0, "highest_filled_orbital": {"eV": -0.26, "percent_on_the_guest": 2}, "lowest_empty_orbital": {"eV": 0.25, "percent_on_the_guest": 10}}, "0": {"is_settled": false, "nearest_atoms_Å": {"Ga": [2.44, 2.48], "Al": [2.45], "As": [2.51, 2.52, 2.52]}, "largest_move_of_a_host_atom_Å": 0.16, "the_cell's_moment_μB": 0, "highest_filled_orbital": {"eV": -0.03, "percent_on_the_guest": 8}, "lowest_empty_orbital": {"eV": 1.99, "percent_on_the_guest": 2}}}}, "DD-RSH-CAM": {"moments_and_shares": "Hirshfeld's and Voronoi's, in our DFT code", "by_charge": {"+2": {"is_settled": false, "nearest_atoms_Å": {"As": [2.46, 2.47, 2.48], "Ga": [2.5, 2.58], "Al": [2.56]}, "largest_move_of_a_host_atom_Å": 0.2, "the_cell's_moment_μB": 0, "highest_filled_orbital": {"eV": -0.26, "percent_on_the_guest": 1}, "lowest_empty_orbital": {"eV": 0.34, "percent_on_the_guest": 9}}, "0": {"is_settled": false, "nearest_atoms_Å": {"Ga": [2.44, 2.48], "Al": [2.45], "As": [2.51, 2.52, 2.52]}, "largest_move_of_a_host_atom_Å": 0.15, "the_cell's_moment_μB": 0, "highest_filled_orbital": {"eV": -0.04, "percent_on_the_guest": 7}, "lowest_empty_orbital": {"eV": 2.11, "percent_on_the_guest": 2}}}}}, "structure": {"host": {"relaxed_in": "r²SCAN", "relaxed_by": "our DFT code", "cell": {"a": 11.34}, "sites": [["Ga", "4a", 0, 0, 0], ["Ga", "24g", 0.0002, 0.25, 0.25], ["Al", "4b", 0.5, 0.5, 0.5], ["As", "16e", 0.3751, 0.3751, 0.3751], ["As", "16e", 0.875, 0.875, 0.875]], "starting_structure": "an ordered model of a disordered alloy, made by putting other elements into a structure from the Materials Project or the Crystallography Open Database and relaxing it with the learned potential PET-OMat"}, "defect_in_r²SCAN": {"supercell_vectors_Å": [[0.0, 11.34, 0.0], [-11.34, 0.0, 0.0], [0.0, 0.0, 11.34]], "the_16_nearest_atoms_from_the_guest_by_charge_Å": {"0": [["Ga", -0.82, -2.14, -0.83], ["Al", -0.84, 0.85, 2.15], ["Ga", 2.17, 0.87, -0.83], ["As", -2.33, -0.63, 0.71], ["As", 0.71, -0.62, -2.34], ["As", 0.66, 2.34, 0.69], ["Ga", 2.01, -1.98, 2.03], ["As", 0.62, -3.48, 0.64], ["As", 0.61, -0.59, 3.51], ["As", 3.5, -0.6, 0.64], ["As", -2.17, 2.2, -2.16], ["Ga", -0.77, 0.81, -3.63], ["Ga", -3.64, 0.81, -0.76], ["Ga", -0.77, 3.66, -0.76], ["As", -2.25, -3.46, -2.23], ["Ga", 2.12, -2.11, -3.63]]}}}, "notes": {"on all the methods": ["Charges from +4 to 0 were calculated, in a supercell of 64 atoms whose images lie 11.3 Å apart. There, at one mean-value k-point, away from Γ, VASP relaxed 138 defect structures with PBEsol, and then, with r²SCAN, the best at each charge that the defect held. A relaxation stops, often at its first step in the second functional, once it is predicted to gain under 4 meV more in the first or 8 meV in the second (16 after its first step), and that gain is counted. One that runs out of steps may have up to 50 meV left. The size correction (after Kumagai and Oba) uses a static permittivity of 13.1. Of the structures in PBEsol, 84 began from random places, at charges of +3, +2, +1 and 0, and nine of these came to no usable end. An earlier best structure at each such charge was also relaxed further in PBEsol, towards a tolerance of 0.2 meV. Where PBEsol left other forms near the best there, the lowest few were relaxed in r²SCAN too. Last, eight in PBEsol began from the best structure of a nearby charge. That stage found no clearly lower state that is counted. Since the first supercell's size can decide between close structures, three more of them, at charges of +1 and 0, were relaxed in r²SCAN in a larger one too. No clearly lower state came of that.", "Only its likeliest places and some random ones were calculated, so a lower one may have been missed.", "A guest that takes a host atom's site, and leaves that atom between the others, can count as this defect too, but the search often misses such forms. The values aren't compared with those of the two as separate defects, which may cost less.", "Only the nearest neighbours are listed, so longer bonds may be left out.", "Every value leaves out spin–orbit coupling, which in r²SCAN narrows the host's gap by 0.10 eV (10%).", "The host was relaxed with its symmetry kept. On a coarser k-mesh that both codes took, VASP's gap with the supercell's PAW files differs from our DFT code's in HSE06 by −0.015 eV (−1.0%), and in DD-RSH-CAM by −0.066 eV (−3.8%). The conduction-band bottom is set by our DFT code's gap, so depths below it from VASP's cells would change by as much against VASP's own.", "DD-RSH-CAM's share of exact exchange comes from the electronic permittivity in r²SCAN, and wasn't made self-consistent. Fitted to the screening in the random-phase approximation on r²SCAN's bands, its inverse range is 1.20 Å⁻¹.", "The search can still miss a lower structure. In 91 settled defects of a random sample, twelve further random starting structures at each charge that they held lowered the least energy at some Fermi level by over 0.1 eV in 11, in r²SCAN's first supercell. The median of those falls was 0.4 eV (17% of the gap), and the largest 1.9 eV. Counting unstable charges too, 27 of 424 states fell by over 0.1 eV. This record's search had one more round than was tested there, and how often that still misses a structure wasn't measured.", "To scale any error here, 0.1 eV is 6.7% of this crystal's gap in HSE06. The tests and other runs of ours that the methods' notes cite mostly used earlier builds of the programs."], "on r²SCAN": ["Aligned by the mean electrostatic potential, HSE06's valence-band top lies 0.17 eV below r²SCAN's, and its conduction-band bottom 0.25 eV above r²SCAN's, whose gap is 1.06 eV with the supercell's settings. Unless it is said below, a deep level stays put while those edges move, so its depth changes by that edge's shift.", "With r²SCAN, VASP also relaxed the states that are stable or nearly so in a larger supercell, of 128 atoms whose images lie 16.0 Å apart, and corrected them likewise. That changed their energies by −0.12 eV at +2, −0.03 eV at +1 and +0.02 eV at 0. In that cell they and the perfect crystal were last relaxed with four k-points in place of one, which by itself changed their energies by up to 0.04 eV, except that a state with a trapped or a widely spread carrier kept one, and takes that change from a state without it. The results include those changes, while the structures are the first cell's. Any other charge takes the change of the nearest one that was repeated. Counting from the valence-band top, the first cell alone gave no level in the gap.", "The defect is neutral at every Fermi level, with no level in the gap. No positive state was found to be stable in the gap (though the crossing (+2/0) lies only 0.06 eV inside the valence band).", "At a charge of 0, it has 2 Ga at 2.44 to 2.48 Å, 1 Al at 2.46 Å and 3 As at 2.52 Å.", "At a charge of +2 it or the atoms near it can rearrange, but the best such structure that was found misses being stable by 0.11 eV where it comes nearest: it has 3 As at 2.48 Å, 2 Ga at 2.49 to 2.57 Å and 1 Al at 2.56 Å.", "These energies put the crystal 2 meV per atom above its competing phases of other formulas, which is within the functional's error, so it is taken as level with them, which narrows the chemical potentials' range or fixes them. From its element at 0 K, whatever else that would form, it costs 0.75 eV less.", "Where Pd has a partly filled d or f shell, its levels are less sure, since r²SCAN misplaces such a shell. No run was made at a negative charge, since the search stops where PBEsol shows no level of the defect's own for more electrons, so such a state isn't ruled out. No sure result came of the search for a distortion that traps an electron at a charge of +2, so a lower state at a charge of +1 may have been missed.", "These further numbers aren't settled. A state at a charge of +1 isn't counted, since a carrier is too loosely held for this method to be trusted on its energy. If it is counted, then by r²SCAN's own states, at +4, +3, +2, +1 and 0, (+1/0) lies 0.04 eV above the valence-band top. A carrier in a wide orbital is counted from its band edge there, and moves with it from r²SCAN to HSE06. The energy of so spread a hole depends on the cell. At its one k-point, the perfect crystal's highest filled level lies 0.19 eV below the valence-band top.", "With the Fermi level at the valence-band top, the formation energy is 3.18 eV at a charge of +4. By these runs that charge is never stable, and in a larger cell the defect may not keep it.", "At a charge of +3, where it isn't stable, the last carriers may be the band's own, which only so small a cell holds near the defect.", "The chemical potentials rest on energies at 0 K in r²SCAN, by our DFT code, of the elements, the host and any competing phases, each relaxed within its symmetry and searched for lower magnetic states in small cells. Those phases were picked from lists of known and predicted crystals by earlier calculations and learned potentials' estimates, so one may have been missed. Unmeasured cells that seem to be only the host with a little of the guest weren't counted."], "on HSE06": ["Our DFT code then relaxed the perfect cell and six of the defect's structures in HSE06, on the same lattice. The perfect cell's atoms hardly moved. The valence-band top and the gap of 1.48 eV are HSE06's by our DFT code for the crystal's own cell, whose atoms were relaxed likewise, but on a k-mesh and with its symmetry kept. That hardly changed the gap.", "At each structure's end our DFT code searched for a lower electronic state, with the net spin free. The atoms were held in that search, so it can miss a state that is lower only once they have moved. For the states that count it found none more than 0.03 eV lower.", "With r²SCAN, VASP also relaxed the states that are stable or nearly so in a larger supercell, of 128 atoms whose images lie 16.0 Å apart, and corrected them likewise. That changed their energies by −0.12 eV at +2, −0.03 eV at +1 and +0.02 eV at 0. In that cell they and the perfect crystal were last relaxed with four k-points in place of one, which by itself changed their energies by up to 0.04 eV, except that a state with a trapped or a widely spread carrier kept one, and takes that change from a state without it. HSE06 wasn't run in that cell, and its energies at those charges are given the same changes. Any other charge takes the change of the nearest one that was repeated.", "As the Fermi level rises through the gap, the defect's charge seems to go from +2 to 0. (+2/0) isn't settled: at a charge of +1, no sure result came of the search for a distortion that traps its electron. Whatever that state's energy, the charges +2 and 0 cross 0.01 eV above the valence-band top and 1.47 eV below the conduction-band bottom. The charge of 0 may not be stable at all, since the state at a charge of +1 may lie lower. No negative state was found to be stable in the gap.", "Counting from the valence-band top, the study from r²SCAN's energies, in the same gap, has no level in the gap.", "At a charge of +2, it has 3 As at 2.47 Å, 2 Ga at 2.51 to 2.59 Å and 1 Al at 2.57 Å. At a charge of 0, it has 2 Ga at 2.44 to 2.48 Å, 1 Al at 2.45 Å and 3 As at 2.52 Å.", "The defect's own relaxation in HSE06 gained 0.02 eV at +4, 0.01 eV at +3, 0.02 eV at +2 and 0.01 eV at 0. At a charge of +2 a carrier has a wide orbital, which in so small a cell gains up to 0.09 eV too much by exchange with itself, so it may be bound that much less.", "Where Pd has a partly filled d or f shell, its levels are less sure, since its starting structures and spins come from semilocal functionals, and a hybrid too can misplace such a shell. No run was made at a negative charge, since the search stops where PBEsol shows no level of the defect's own for more electrons, so such a state isn't ruled out. No sure result came of the search for a distortion that traps an electron at a charge of +2, so a lower state at a charge of +1 may have been missed.", "These further numbers aren't settled. A state at a charge of +1 isn't counted, since a carrier is held only weakly or loosely, and a distortion that wasn't calculated might trap it. If it is counted, then by HSE06's own states, at +4, +3, +2, +1 and 0, (+2/+1) lies 0.09 eV inside the valence band, and (+1/0) lies 0.12 eV above the valence-band top. The energy of so spread a hole depends on the cell. At its one k-point, the perfect crystal's highest filled level lies 0.22 eV below the valence-band top, and the hole gains up to 0.09 eV by exchange with itself."], "on DD-RSH-CAM": ["Our DFT code then relaxed the perfect cell and six of the defect's structures in DD-RSH-CAM, on the same lattice. The perfect cell's atoms moved by up to 0.01 Å, which gained 0.00 eV, and the defect's structures were given the same moves beforehand. The valence-band top and the gap of 1.71 eV are DD-RSH-CAM's by our DFT code for the crystal's own cell, whose atoms were relaxed likewise, but on a k-mesh and with its symmetry kept. That hardly changed the gap. DD-RSH-CAM's share of exact exchange falls from 100% at short range to 9% at long range, which is the inverse of the crystal's electronic permittivity, and is half way between at 0.4 Å.", "At each structure's end our DFT code searched for a lower electronic state, with the net spin free. The atoms were held in that search, so it can miss a state that is lower only once they have moved. For the states that count it found none more than 0.03 eV lower.", "With r²SCAN, VASP also relaxed the states that are stable or nearly so in a larger supercell, of 128 atoms whose images lie 16.0 Å apart, and corrected them likewise. That changed their energies by −0.12 eV at +2, −0.03 eV at +1 and +0.02 eV at 0. In that cell they and the perfect crystal were last relaxed with four k-points in place of one, which by itself changed their energies by up to 0.04 eV, except that a state with a trapped or a widely spread carrier kept one, and takes that change from a state without it. DD-RSH-CAM wasn't run in that cell, and its energies at those charges are given the same changes. Any other charge takes the change of the nearest one that was repeated.", "As the Fermi level rises through the gap, the defect's charge seems to go from +2 to 0. (+2/0) isn't settled: at a charge of +1, no sure result came of the search for a distortion that traps its electron. Whatever that state's energy, the charges +2 and 0 cross 0.05 eV above the valence-band top and 1.66 eV below the conduction-band bottom. The charge of 0 may not be stable at all, since the state at a charge of +1 may lie lower. No negative state was found to be stable in the gap.", "Counting from the valence-band top, the study from r²SCAN's energies, in HSE06's gap of 1.5 eV, has no level in the gap.", "At a charge of +2, it has 3 As at 2.47 Å, 2 Ga at 2.50 to 2.58 Å and 1 Al at 2.56 Å. At a charge of 0, it has 2 Ga at 2.44 to 2.48 Å, 1 Al at 2.45 Å and 3 As at 2.51 Å.", "The defect's own relaxation in DD-RSH-CAM gained 0.01 eV at +4, 0.01 eV at +3, 0.01 eV at +2 and 0.01 eV at 0. At a charge of +2 a carrier has a wide orbital, which in so small a cell gains up to 0.15 eV too much by exchange with itself, so it may be bound that much less.", "Where Pd has a partly filled d or f shell, its levels are less sure, since its starting structures and spins come from semilocal functionals, and a hybrid too can misplace such a shell. No run was made at a negative charge, since the search stops where PBEsol shows no level of the defect's own for more electrons, so such a state isn't ruled out. No sure result came of the search for a distortion that traps an electron at a charge of +2, so a lower state at a charge of +1 may have been missed.", "These further numbers aren't settled. A state at a charge of +1 isn't counted, since a carrier is held only weakly or loosely, and a distortion that wasn't calculated might trap it. If it is counted, then by DD-RSH-CAM's own states, at +4, +3, +2, +1 and 0, (+2/+1) lies 0.06 eV inside the valence band, and (+1/0) lies 0.16 eV above the valence-band top. The energy of so spread a hole depends on the cell. At its one k-point, the perfect crystal's highest filled level lies 0.22 eV below the valence-band top, and the hole gains up to 0.15 eV by exchange with itself."]}, "run_times": ["HSE06 single point, with a search for lower states, in our DFT code (64 atoms): 328 s on 8 vCPUs (AMD EPYC).", "HSE06 relaxation, with a search for lower states, in our DFT code, 7 runs (64 to 65 atoms): 191 to 1,528 s each on 8 vCPUs (AMD EPYC, Intel Xeon).", "HSE06 band edges of the host in our DFT code, 2 runs (16 atoms): 33 s each on 16 vCPUs (AMD EPYC).", "HSE06 relaxation of the host's own cell in our DFT code (16 atoms): 37 s on 16 vCPUs (Intel Xeon).", "DD-RSH-CAM single point, with a search for lower states, in our DFT code (64 atoms): 414 s on 8 vCPUs (AMD EPYC).", "DD-RSH-CAM relaxation, with a search for lower states, in our DFT code, 7 runs (64 to 65 atoms): 244 to 5,118 s each on 8 vCPUs (AMD EPYC, Intel Xeon).", "DD-RSH-CAM band edges of the host in our DFT code, 2 runs (16 atoms): 34 to 36 s each on 16 vCPUs (AMD EPYC).", "DD-RSH-CAM relaxation of the host's own cell in our DFT code (16 atoms): 61 s on 8 vCPUs (AMD EPYC).", "HSE06 single point of a reference in our DFT code (1 atoms): 12 s on 8 vCPUs (AMD EPYC).", "r²SCAN single point, with a search for lower states, in our DFT code, 2 runs (64 to 65 atoms): 43 to 52 s each on 8 vCPUs (AMD EPYC).", "r²SCAN single point of a reference in our DFT code (1 atoms): 3 s on 8 vCPUs (AMD EPYC)."]}